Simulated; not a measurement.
{"property": "capture of carriers at a defect's level", "host": "bixbyite Y₂O₃", "formula": "Y2O3", "space_group": "Ia-3", "defect": "F on a site of O", "symbol": "F_O", "level": "(0/-1)", "method": "Every value is calculated by DFT, and not measured, in our plane-wave PAW DFT code. Each is under its method's name: the screened hybrid HSE06; DD-r²SCAN, which is r²SCAN with a share of 1/ε∞ = 0.267 of unscreened exact exchange; the middle-range hybrid HISS; or plain r²SCAN, whose gap is too narrow. The cell has 160 sites, on r²SCAN's lattice, with one mean-value k-point and smooth cutoffs centred on 510 eV (HSE06 and HISS) and 570 eV (DD-r²SCAN and r²SCAN). Each charge's start came from a search of many sites, shapes and spins in r²SCAN and HSE06, on an earlier build. HSE06 relaxed those starts. To find two states that a downhill path joins, one charge's structure is then given the other charge and relaxed. Each method relaxed both states at those spins, and followed each along the line through the minima, with closed shells kept unpolarised. Lower electronic states were searched for at both minima's structures, and not at the other points. The points take a looser SCF tolerance than the default, which moved a test's energy by under 0.2 meV. Where the carrier leaves its orbital on the defect, the difference of the two curves is extended as a straight line. Levels have Kumagai and Oba's correction (Phys. Rev. B 89, 195205), and count from that method's own band edges. The ions beyond the cell are added, as a second vibration that a point charge displaces, to the relaxation energies, Huang–Rhys factors, light, barriers and cross-sections. Cross-sections follow Alkauskas, Yan and Van de Walle (Phys. Rev. B 90, 075202), on each method's anharmonic curves. All take HSE06's electron–phonon coupling with the bands within 26 meV of the edge, uncorrected for the cell's charge, and a point charge's Sommerfeld factor at HSE06's harmonic mean mass. That analysis is by our own code. There is no spin–orbit coupling, dispersion term, vibrational entropy or narrowing of the gap by vibrations.", "lab_check": {"result": "This kind missed most of the marks that were set before it was compared with measurements. Only its levels passed. The figures are HSE06's, mostly for Si, Ge and GaN, and no gate oxide or silicon nitride was checked.", "levels": "Passed in HSE06 and DD-r²SCAN, and missed in the other two. 55 of 57 were found, and missed by 0.13 eV on average (10% of the gap), and by up to 0.67. DD-r²SCAN's missed by 0.13, HISS's by 0.18 and r²SCAN's by 0.28. Differences within a host missed by 0.14 eV, which is 90% of their mean size, though those over 0.2 eV had the right sign in 93% of pairs. The only three in oxides (Ga₂O₃ and ZnO) were all about 0.4 eV too shallow (34 to 71% of their depth). HSE06's gaps of GaN and AlN are 8% too narrow, and the other hybrids' 5 to 16% too wide. Oxides' gaps may be further off.", "relaxation_energies": "Missed. 20 were too large by 0.17 eV on average (53% of the measured mean), as an offset and not a factor, and the other hybrids' were larger still. In GaN about 0.07 eV of that comes from how the measured ones are defined. Changes within a host were good to 28%, and those over 0.1 eV had the right sign in 96% of pairs. Ten phonon energies were 37% too low, largely as they leave out the ions beyond the cell.", "light": "Missed. All 16 energies were too low, by 0.45 eV on average (17%; DD-r²SCAN's missed by 12% and HISS's by 11%) and by up to 1.3 in ZnO, though changes over 0.2 eV within a host all had the right sign. Ten widths in GaN were within 11% on average, but their order was unreliable.", "cross_sections": "Missed badly. 30 of 44 got a value. The 16 that release under three times their relaxation energy were off by a median factor of 10, and by up to 10⁵. The other 14 were off by a median factor of about 6,000, and by up to 10¹⁰ or more, nearly all too low, as were all 7 at attractive centres.", "barriers": "Missed. The cross-sections' own had a value for only 11, which missed by 0.02 eV on average, or as much as their size. Of the 16 classical barriers on the curves, 8 were under 0.1 eV, and the rest were 0.12 to 2.3 eV. So a high barrier or a small cross-section here doesn't show that the real capture is slow."}, "known_error": "A random sample, of 69 levels of 25 defects, was repeated in HSE06 in a cell about twice as large, at one k-point. In gaps over 2 eV the levels moved by 0.3% of the gap on average, the relaxation energies by 1.5% of their mean and the barriers by 5% of theirs. In narrower gaps those were 1.3%, 7% and 27%, the last mostly in a few cases. Cross-sections typically moved under twofold, but at worst by over 10⁵ (in Ge). By the later, fuller set of those repeats, about one in nine distances between the minima, and one in seven Huang–Rhys factors, moved by 10% or more. Searching 26 crossings in all coordinates changed their barriers by about 20% of their mean, and lowered 5 by over 0.1 eV. In a small cell, VASP's HSE06 repeated 172 sums of the two relaxation energies to 0.3% of their mean in the wider gaps, and to 0.5% in the narrower. In one more it ended in another electronic state, and was 55% higher. A barrier that rests on an extended curve is rough. Searching 61 defects again, with three times the random moves, found a lower state at 7 of their 183 stable charges (4%).", "definitions": "Q is the mass-weighted distance along the straight line from the higher charge's minimum (x = 0) to the lower's (x = 1). A charge's relaxation energy is its energy at the other's structure above its own minimum. Its phonon energy is from the cell's curvature along Q about that minimum, and its Huang–Rhys factor counts the phonons in its relaxation. A barrier on the curves is the least classical energy at which the two states meet, with the carrier at its band's edge. Tunnelling or a crossing off the line can make a real activation energy far lower, and a repulsive centre's field adds to it. Marcus's is (released − λ)²/4λ, for the mean relaxation energy λ, where the two are within twofold. A capture is inverted if it releases more than the final charge's relaxation energy. Light's energies are vertical ones, between the level and that band's edge. They're given where they lie in the gap and both charges keep the carrier on the defect, and don't show that it glows. A width is at half height, for a Gaussian. It takes one vibration along the line for all those in the cell, and so is narrower than they would give wherever soft and stiff ones both take part. A cross-section is for direct capture by many phonons alone, into one final structure, and is the coefficient over √(3kT/m), with the density-of-states mass. It leaves out capture through excited or hydrogen-like states, other vibrations, Auger capture and light, so a real one can be far larger. The carrier is taken to be in its band, though many oxides trap holes by themselves. A host's atom between the sites, with an empty site beside it, has sometimes just swung aside by about 1 Å, with its bonds whole. A small v is a vacancy.", "notes_with_values_in_HSE06_unless_they_name_another_method": ["In this host HSE06 traps a hole with no defect, about 0.13 eV from its band's edge. So a defect binds one only by as much as its level is deeper than that.", "Some of these results are doubtful; see the notes after them."], "band_gap_eV": {"HSE06": 5.66, "DD-r²SCAN": 6.82, "HISS": 6.42, "r²SCAN": 4.67}, "level_above_valence_band_eV": {"HSE06": 5.52, "DD-r²SCAN": 6.38, "HISS": 6.28, "r²SCAN": 4.77}, "distance_between_the_minima_u½Å": {"HSE06": 2.15, "DD-r²SCAN": 2.15, "HISS": 2.15, "r²SCAN": 1.97}, "longest_move_of_an_atom_Å": {"HSE06": 0.13, "DD-r²SCAN": 0.13, "HISS": 0.13, "r²SCAN": 0.12}, "part_of_each_relaxation_energy_from_ions_beyond_the_cell_eV": 0.29, "states": [{"charge": 0, "net_spin_μB": 1, "structure_in_HSE06": "One F lies on a 4-fold site of O, with 4 Y at 2.33 to 2.61 Å and 4 O at 2.86 to 2.94 Å.", "relaxation_energy_eV": {"HSE06": 0.91, "DD-r²SCAN": 0.95, "HISS": 0.97, "r²SCAN": 0.8}, "phonon_energy_meV": {"HSE06": 34, "DD-r²SCAN": 35, "HISS": 35, "r²SCAN": 33}, "Huang_Rhys_factor": {"HSE06": 22.0, "DD-r²SCAN": 23.0, "HISS": 23.0, "r²SCAN": 19.0}}, {"charge": -1, "net_spin_μB": 0, "structure_in_HSE06": "One F lies on a 4-fold site of O, with 4 Y at 2.29 to 2.82 Å and 3 O at 2.83 to 2.96 Å.", "relaxation_energy_eV": {"HSE06": 0.74, "DD-r²SCAN": 0.81, "HISS": 0.79, "r²SCAN": 0.58}, "phonon_energy_meV": {"HSE06": 32, "DD-r²SCAN": 33, "HISS": 33, "r²SCAN": 29}, "Huang_Rhys_factor": {"HSE06": 18.0, "DD-r²SCAN": 20.0, "HISS": 19.0, "r²SCAN": 14.0}}], "electron_capture": {"reaction": "F_O(0) + e⁻ → F_O(-1)", "centre": "neutral", "energy_released_eV": {"HSE06": 0.14, "DD-r²SCAN": 0.44, "HISS": 0.14, "r²SCAN": -0.1}, "barrier_on_the_curves_eV": {"DD-r²SCAN": 0.05}, "Marcus's_barrier_eV": {"HSE06": 0.14, "DD-r²SCAN": 0.05, "HISS": 0.15, "r²SCAN": 0.23}, "absorbed_light_that_frees_the_carrier_eV": {"HSE06": 1.05, "DD-r²SCAN": 1.39, "HISS": 1.11, "r²SCAN": 0.7}, "direct_multiphonon_cross_section_at_300_K_cm²": {"HSE06": 5.7e-16, "DD-r²SCAN": 2.4e-14, "HISS": 3.1e-16, "r²SCAN": 1e-17}, "its_range_among_the_hybrids_in_decades": 1.9, "in_HSE06": {"coupling_eV_per_u½Å": 0.12, "coupling_taken_at": "F_O(-1)", "Sommerfeld_factor_at_300_K": 1.0, "coefficient_at_300_K_cm³_per_s": 9.2e-09, "cross_section_cm²": {"150 K": 6.7e-17, "450 K": 1.6e-15}, "its_activation_energy_near_300_K_eV": 0.08}}, "hole_capture": {"reaction": "F_O(-1) + h⁺ → F_O(0)", "centre": "attractive", "energy_released_eV": {"HSE06": 5.52, "DD-r²SCAN": 6.38, "HISS": 6.28, "r²SCAN": 4.77}, "barrier_on_the_curves_eV": {"HSE06": "over 2.5", "DD-r²SCAN": "over 2.5", "HISS": "over 2.5", "r²SCAN": "over 2.5"}, "Marcus's_barrier_eV": {"HSE06": "over 2.5", "DD-r²SCAN": "over 2.5", "HISS": "over 2.5", "r²SCAN": "over 2.5"}, "emitted_light_eV": {"HSE06": 4.61, "DD-r²SCAN": 5.42, "HISS": 5.31, "r²SCAN": 3.97}, "its_width_at_0_K_eV": {"HSE06": 0.49, "DD-r²SCAN": 0.5, "HISS": 0.51, "r²SCAN": 0.47}, "doubts_on_the_cross_section": "In HSE06 the capture releases over three times its relaxation energy, where one vibration gives far too little, and other routes usually take over. An attractive centre often captures much faster through its hydrogen-like states.", "direct_multiphonon_cross_section_at_300_K_cm²": {"HSE06": "under 1e-24", "DD-r²SCAN": "under 1e-24", "HISS": "under 1e-24", "r²SCAN": "under 1e-24"}, "in_HSE06": {"coupling_eV_per_u½Å": 0.0057, "coupling_taken_at": "F_O(0)", "Sommerfeld_factor_at_300_K": 20.0}}, "agreement_between_methods": {"the_level_lies": {"in the gap's upper half": "HSE06, DD-r²SCAN and HISS", "outside the gap": "r²SCAN"}, "the_lower_barrier_on_the_curves_is": {"the electron's": "HSE06, DD-r²SCAN, HISS and r²SCAN"}, "the_electron's_capture_is": {"not inverted": "HSE06, DD-r²SCAN, HISS and r²SCAN"}, "the_hole's_capture_is": {"inverted": "HSE06, DD-r²SCAN, HISS and r²SCAN"}, "range_of_λ_among_the_hybrids_as_percent_of_its_mean": 7}, "atoms_in_HSE06": {"orbital_that_takes_the_carrier": "By Löwdin's projections at x = 0.5 and one k-point, which can make like atoms differ, it has 26% on Y4 (mostly d), 17% on Y7 (mostly d), 17% on Y6 (mostly d) and 16% on Y5 (mostly d), and 11% on the half of the atoms that is furthest from the defect.", "bonds_and_near_distances_that_change_most_Å_from_0_to_-1": ["Y4–F1 2.609 → 2.821", "Y7–O6 2.372 → 2.526", "Y5–O7 2.361 → 2.501", "O4–Y4 2.370 → 2.447", "Y6–O5 2.335 → 2.388", "Y2–F1 2.375 → 2.326"], "columns": "atom | place at x = 0, in Å from the defect's middle | move to x = 1, in Å | moments at x = 0 and 1, in μB | Bader charges likewise", "nearest_atoms": ["F1 | 0.00 0.00 0.00 | 0.06 -0.09 -0.07 | 0.01 0.00 | -0.87 -0.88", "Y1 | 1.71 -1.03 1.20 | 0.01 -0.01 0.00 | 0.00 0.00 | 2.23 2.23", "Y2 | -1.46 -0.99 -1.59 | 0.00 0.01 0.00 | 0.00 0.00 | 2.25 2.25", "Y3 | 1.30 1.39 -1.55 | -0.01 0.00 0.01 | 0.00 0.00 | 2.24 2.24", "Y4 | -1.58 1.87 0.91 | -0.06 0.04 0.06 | 0.25 0.00 | 1.86 1.49", "O1 | 2.81 0.52 -0.13 | 0.01 0.00 0.00 | 0.00 0.00 | -1.49 -1.50", "O2 | -2.83 0.45 -0.46 | 0.00 0.00 -0.01 | 0.00 0.00 | -1.50 -1.50", "O3 | -0.33 0.53 -2.85 | 0.00 0.00 -0.01 | 0.00 0.00 | -1.49 -1.49", "O4 | 0.07 2.90 -0.44 | 0.01 0.01 -0.01 | 0.00 0.00 | -1.50 -1.50", "Y5 | -3.97 1.39 3.72 | 0.05 0.05 -0.07 | 0.16 0.00 | 2.17 2.08", "Y6 | -1.45 4.27 3.73 | -0.05 -0.04 -0.04 | 0.14 0.00 | 2.18 2.09", "Y7 | -4.34 4.27 1.21 | 0.05 -0.07 0.06 | 0.17 0.00 | 2.17 2.07", "O5 | 0.00 3.28 5.28 | 0.00 -0.02 0.00 | 0.00 0.00 | -1.49 -1.49", "O6 | -5.19 5.71 -0.47 | -0.02 0.02 -0.04 | 0.00 0.00 | -1.49 -1.49", "O7 | -5.63 0.53 5.16 | -0.04 -0.02 0.02 | 0.00 0.00 | -1.49 -1.49"]}, "curves_in_HSE06": {"columns": "x | Q in u½Å | the cell's energy in eV above its own minimum, of F_O(0) | of F_O(-1). Brackets mark a point that the curve leaves out, as one charge's electrons are changing their state there or before it, and a dash one that wasn't obtained.", "points": ["-3.37 | -7.23 | (5.835) | –", "-1.71 | -3.66 | (1.015) | –", "-0.99 | -2.12 | 0.562 | (1.052)", "-0.47 | -1.02 | 0.139 | (0.775)", "0.00 | 0.00 | 0.000 | 0.442", "0.25 | 0.54 | 0.039 | 0.271", "0.50 | 1.07 | 0.155 | 0.128", "0.75 | 1.61 | 0.348 | 0.033", "1.00 | 2.15 | 0.619 | 0.000", "1.52 | 3.25 | 1.418 | 0.154", "2.01 | 4.32 | 2.495 | 0.610", "2.52 | 5.40 | 3.910 | 1.407", "3.04 | 6.53 | 5.720 | 2.607"]}, "host_crystal": {"primitive_cell_Å": ["5.3045 5.3045 5.3045", "5.3045 -5.3045 -5.3045", "-5.3045 5.3045 -5.3045"], "supercell_matrix": [[-1, 1, 0], [0, -1, 1], [1, 2, 1]], "nearest_image_Å": 15, "means_over_directions_in_r²SCAN": {"optical_permittivity": 3.75, "static_permittivity": 12.8, "mean_longitudinal_optical_phonon_meV": 74}, "masses_of_one_band_and_valley_in_HSE06": {"electron": {"density_of_states": 0.52, "harmonic_mean": 0.52}, "hole": {"density_of_states": 2.9, "harmonic_mean": 2.5}}}, "notes_on_the_results": {"notes_with_values_in_HSE06_unless_they_name_another_method": ["This F_O(-1) lies 0.43 eV above the lowest that was found at that charge, and so is metastable. The level between the two charges' lowest states is at 5.09 eV from the valence band's edge.", "At the other charge's structure F_O(-1) has a lower electronic state than the one whose values are given: by 0.07 eV in HSE06 (net spin 0 μB), 0.11 eV in DD-r²SCAN (net spin 0 μB), 0.10 eV in HISS (net spin 0 μB) and 0.10 eV in r²SCAN (net spin 0 μB).", "In r²SCAN the level lies outside the gap, so one of the two charges would give up its carrier to a band.", "With no defect, this host traps electrons in HSE06, and this level is little deeper than that, if at all. "]}, "run_times": ["HSE06 relaxation and search for lower electronic states in our DFT code, 4 runs (160 atoms): 30 to 43 s each on one H100.", "HSE06 in our DFT code: both charges' relaxations, the points of both curves, and the searches for lower electronic states (160 atoms): 260 s on one H100.", "HSE06 relaxation of the perfect supercell, and band edges in the primitive cell, in our DFT code (160 atoms): 20 s on one H200.", "HSE06 electron–phonon couplings with the band edges in our DFT code (160 atoms): 291 s on one H100.", "DD-r²SCAN in our DFT code: both charges' relaxations, the points of both curves, and the searches for lower electronic states (160 atoms): 414 s on one H100.", "DD-r²SCAN relaxation of the perfect supercell, and band edges in the primitive cell, in our DFT code (160 atoms): 19 s on one H100.", "HISS in our DFT code: both charges' relaxations, the points of both curves, and the searches for lower electronic states (160 atoms): 298 s on one H100.", "HISS relaxation of the perfect supercell, and band edges in the primitive cell, in our DFT code (160 atoms): 37 s on one H200.", "r²SCAN in our DFT code: both charges' relaxations, the points of both curves, and the searches for lower electronic states (160 atoms): 1,605 s on 32 vCPUs (AMD EPYC 9755).", "r²SCAN relaxation of the perfect supercell, and band edges in the primitive cell, in our DFT code (160 atoms): 32 s on 32 vCPUs (AMD EPYC 9755)."]}